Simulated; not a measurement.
{"formula": "Sr2AgAu", "space_group": "Amm2", "property": "plasma frequency and Fermi velocity", "method": {"name": "r²SCAN", "program": "The DFT code and BoltzTraP2 26.3.1", "known_error": "In our tests on 28 metals, its plasma frequencies missed the measured ones by 13% in the median and were mostly too high, most of all in the magnets Fe and FeSn, at 1.7 and 2.6 times the measured."}, "notes": ["BoltzTraP2 interpolated the bands from 268 irreducible k-points. The sums over the Fermi surface are at 300 K, without spin–orbit coupling. The plasma frequency is Drude's, unscreened. All electrons are taken to have one mean free path λ, which isn't calculated. Correlations that make electrons heavier are left out."], "structure": {"cell": {"a": 4.743, "b": 4.379, "c": 11.718}, "sites": [["Sr", "2a", 0, 0, 0], ["Sr", "2b", 0.5, 0, 0.2785], ["Ag", "2a", 0, 0, 0.7095], ["Au", "2b", 0.5, 0, 0.5655]], "relaxed_in": "r²SCAN", "starting_structure": "a calculated one from the Open Quantum Materials Database"}, "values": {"plasma_frequency_eV": 4.25, "rms_fermi_velocity_1e5_m_per_s": 5.78, "resistivity_times_mean_free_path_1e-16_ohm_m2": 17.3, "lowest_plasma_frequency_eV": 3.71, "highest_plasma_frequency_eV": 4.94, "resistivity_times_mean_free_path_along_best_axis_1e-16_ohm_m2": 13.9, "resistivity_times_mean_free_path_along_worst_axis_1e-16_ohm_m2": 22.8}, "ground_state": {"method": "r²SCAN", "program": "dft", "energy_above_hull_meV_per_atom": 0, "magnetic_order": "none"}, "notes_on_the_results": {"notes": ["The plasma frequency is 4.94 eV along a, 4.02 along b and 3.71 along c, with a root mean square of 4.25. On their own k-mesh, these sums have 0.63 states per eV and atom at the Fermi level.", "The resistivity times λ is 13.9 × 10⁻¹⁶ Ω m² along a, 17.5 along b and 22.8 along c, with a harmonic mean of 17.3."]}, "run_times": {"this_property": ["r²SCAN single point with band energies, 3 runs (4 atoms, 420 k-points): from 24 s (bands at 116 k-points) to 39 s (bands at 320 k-points) on 4 vCPUs (AMD EPYC), summing to 96 s.", "BoltzTraP2, band interpolation and Boltzmann transport, 2 runs (4 atoms): 8 s (3 bands, 116 irreducible k-points) and 8 s (4 bands, 268 irreducible k-points) on 4 vCPUs (Intel Xeon).", "Together these used 7.5 vCPU-minutes."]}}